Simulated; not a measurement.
{"formula": "CsTlAg2F6", "space_group": "R3", "property": "orbital make-up of the electronic states", "method": {"name": "r²SCAN, with Löwdin's projections of the states", "program": "our DFT code", "known_error": "In our tests on 61 crystals, our DFT code and VASP agreed within 0.05 eV on a centre and 1 point on a share nine times in ten, but another choice of orbitals often changes a share by 10 to 60% of itself, and typically moves a centre by 0.1 eV, or by 0.3 for an early metal's d and 0.7 for a metal's p."}, "notes": ["Our DFT code projects the states on free atoms' orbitals, made orthogonal by Löwdin's method, and our own script averages over energy, so counts and shares are approximate.", "A shell's centre is the mean energy of the middle 80% of its filled states, over all its element's atoms, and its marks are the means around their 10% and 90% points. Its count includes its share of the bonds, so a formally empty shell has one too.", "What a shell has below the lowest energy that is counted, as in the 2s bands of N, O and F, is left out, so its count can be short.", "Energies are from the valence-band top, and states are counted down to −12 eV, or −17 for Cs 5p and Tl 6s. A shell may have gaps between its marks, so its centre is a mean and needn't be a level. Weight in a distant band can pull a mark far out, and the centre too.", "The shares of the highest filled and the lowest empty state are means over any states that are degenerate with them. Those within 0.3 eV can differ, since a flatter band nearby can outweigh that state.", "The empty d shell of Cs isn't projected on, so the other atoms' shares take in part of that weight.", "These states are calculated without spin–orbit coupling, which would split Cs 5p and Tl 6p.", "The remaining notes are on the crystal's structure and ground state.", "r²SCAN puts Cu's and Ag's filled d levels too high, so such a compound's gap is typically 1 to 2 eV too narrow, and can close."], "caution": "Some of these results are doubtful; see the notes after them.", "structure": {"cell": {"a": 6.202, "c": 16.76}, "sites": [["Cs", "3a", 0, 0, 0], ["Tl", "3a", 0, 0, 0.4668], ["Ag", "3a", 0, 0, 0.2646], ["Ag", "3a", 0, 0, 0.7895], ["F", "9b", 0.0336, 0.3563, 0.1974], ["F", "9b", 0.0339, 0.5634, 0.0457]], "relaxed_in": "r²SCAN", "starting_structure": "a calculated one from the Alexandria database"}, "values": {"filled_shells": {"Cs 5p": {"electrons_per_atom": 5.9, "centre_eV": -6.74, "lower_mark_eV": -6.9, "upper_mark_eV": -5.4}, "Tl 6s": {"electrons_per_atom": 0.7, "centre_eV": -6.55, "lower_mark_eV": -6.9, "upper_mark_eV": -5.2}, "Tl 6p": {"electrons_per_atom": 0.5, "centre_eV": -4.53, "lower_mark_eV": -5.4, "upper_mark_eV": -2.8}, "Ag 4d": {"electrons_per_atom": 9.9, "centre_eV": -0.95, "lower_mark_eV": -2.7, "upper_mark_eV": -0.2}, "F 2p": {"electrons_per_atom": 5.7, "centre_eV": -3.62, "lower_mark_eV": -5.2, "upper_mark_eV": -2.2}}, "shares_within_0.3_eV_of_the_valence_band_top_percent": {"Ag 4d": 76, "F 2p": 22, "the rest": 1}, "shares_within_0.3_eV_of_the_conduction_band_bottom_percent": {"Tl 6s": 26, "F 2p": 18, "Tl 6p": 1, "Ag 4d": 1, "the rest": 54}, "shares_of_the_highest_filled_state_percent": {"Ag 4d": 74, "F 2p": 25}, "shares_of_the_lowest_empty_state_percent": {"Tl 6s": 24, "F 2p": 15, "Tl 6p": 1, "Ag 4d": 1, "the rest": 60}}, "ground_state": {"method": "r²SCAN", "program": "our DFT code", "energy_above_hull_meV_per_atom": 60, "magnetic_order": "none"}, "notes_on_the_results": {"notes": ["The highest energy at which Cs 5p holds most of the states is −6.62 eV, and the next band begins 0.05 eV above that.", "The rest of the states lies in shells that aren't named, such as most elements' outer s, or in no orbital, as between the atoms. At the conduction-band bottom it is so large that the named shells are a poor description. Most metals' empty p shells aren't projected on, so their neighbours' counts and shares take in part of that weight."]}, "run_times": {"this_property": ["Our DFT code, r²SCAN single point with density of states (10 atoms, 5×5×5 k-mesh, 11×11×11 k-mesh for the density of states): 54 s on 16 vCPUs (Intel Xeon)."]}}